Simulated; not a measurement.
{"formula": "Sr4Pd3Si", "space_group": "Pmm2", "property": "relaxed structure and formation energy", "method": {"name": "r²SCAN", "program": "dft", "known_error": "On alloys and other crystals with few anions or none in our tests, it missed measured formation enthalpies by 0.05 eV per atom and volumes by 1.5% on average. Its competing phases and elements may have used any of our builds. Put on one zero, their energies agreed within 0.13 meV per atom in nine of ten, but about one magnetic run in fifty ended in another state."}, "notes": ["A learned potential took the relaxation's first steps, and DFT finished it. No distortion of lower symmetry was looked for, except any that an order of spins or orbitals brings, so the crystal may be unstable against one.", "The hull is built from a list of measured and predicted phases of these elements, in the same method. Most of those were relaxed by a learned potential and then loosely by DFT, which in a few left the potential's cell as it was.", "In our tests the cohesive energies of 22 transition metals missed by 0.4 eV per atom on average, and a compound carries its elements' errors in proportion.", "The states at the Fermi level are averaged over about 0.1 eV.", "A label such as Sr1 counts that element's sites, in the structure's order.", "The formation energy is relative to fcc Sr (ferromagnetic in r²SCAN, unlike the real metal; the moments lower that metal by about 8 meV per Sr atom), fcc Pd (ferromagnetic in r²SCAN, unlike the real metal; the moments lower that metal by about 10 meV per Pd atom) and diamond Si.", "Our list of phases has no other structure of this formula, so none was compared."], "values": {"formation_energy_eV_per_atom": -0.586, "energy_above_hull_meV_per_atom": 56, "cohesive_energy_eV_per_atom": 3.6, "band_gap_eV": 0.0, "states_at_fermi_level_per_eV_per_atom": 0.45, "unenhanced_sommerfeld_coefficient_mJ_per_K2_per_mol_of_atoms": 1.05, "density_g_per_cm3": 5.12, "volume_Å3_per_atom": 28.29, "magnetic_order": "none", "dimensions_of_bonding": 3, "is_polar": true, "nearest_neighbours_Å": {"Pd–Si": 2.42, "Pd–Pd": 2.75, "Sr–Pd": 3.09, "Sr–Si": 3.14}, "neighbours": {"Sr1": "3 Pd (2 at 3.09 and 1 at 3.22 Å), 4 Si at 3.35 Å and 6 Sr (2 at 3.96 and 4 at 4.01 Å)", "Sr2": "7 Pd (4 at 3.23, 2 at 3.25 and 1 at 3.68 Å) and 6 Sr (2 at 3.80 and 4 at 4.03 Å)", "Sr3": "2 Si at 3.14 Å, 5 Pd (1 at 3.21 and 4 at 3.37 Å) and 6 Sr (2 at 3.96 and 4 at 4.03 Å)", "Sr4": "6 Pd (4 at 3.24 and 2 at 3.28 Å), 1 Si at 3.59 Å and 6 Sr (2 at 3.80 and 4 at 4.01 Å)", "Pd1 and Pd3": "2 Pd at 2.75 Å (107° apart) and 7 Sr at 3.21 to 3.28 Å", "Pd2": "2 Si at 2.42 Å (131° apart) and 7 Sr (2 at 3.09, 4 at 3.37 and 1 at 3.68 Å)", "Si": "2 Pd at 2.42 Å (131° apart) and 7 Sr (2 at 3.14, 4 at 3.35 and 1 at 3.59 Å)"}, "lowest_mixture_of_other_formulas": [{"formula": "Sr2Pd2Si", "space_group": "Fdd2", "share_of_atoms": 0.521, "formation_energy_eV_per_atom": -0.747, "structure_is_by_analogy": true}, {"formula": "Sr3Pd2", "space_group": "R-3", "share_of_atoms": 0.417, "formation_energy_eV_per_atom": -0.538, "structure_is_by_analogy": true}, {"formula": "Sr2Si", "space_group": "Pnma", "share_of_atoms": 0.062, "formation_energy_eV_per_atom": -0.463, "structure_is_from": "the Materials Project"}], "energy_above_that_mixture_meV_per_atom": 56}, "structure": {"cell": {"a": 4.417, "b": 4.512, "c": 11.357}, "sites": [["Sr", "1a", 0, 0, 0], ["Sr", "1b", 0, 0.5, 0.49], ["Sr", "1c", 0.5, 0, 0.7103], ["Sr", "1d", 0.5, 0.5, 0.218], ["Pd", "1a", 0, 0, 0.2834], ["Pd", "1b", 0, 0.5, 0.8145], ["Pd", "1c", 0.5, 0, 0.4281], ["Si", "1d", 0.5, 0.5, 0.9021]], "relaxed_in": "r²SCAN", "before_relaxation": {"source": "a calculated one from the Alexandria database", "space_group": "Pmm2", "cell": {"a": 4.45, "b": 4.504, "c": 11.455}, "sites": [["Sr", "1a", 0, 0, 0], ["Sr", "1b", 0, 0.5, 0.4904], ["Sr", "1c", 0.5, 0, 0.7112], ["Sr", "1d", 0.5, 0.5, 0.2177], ["Pd", "1a", 0, 0, 0.2821], ["Pd", "1b", 0, 0.5, 0.8144], ["Pd", "1c", 0.5, 0, 0.4298], ["Si", "1d", 0.5, 0.5, 0.9026]]}}, "notes_on_the_results": {"notes": ["No lower state came from starting with parallel spins."]}, "run_times": {"relaxation_and_ground_state": ["The learned potential PET-MAD, first guess at the structure, which DFT may not use (8 atoms): 13 s on 4 vCPUs (AMD EPYC).", "r²SCAN single point, 5 runs (8 atoms): from 11 s (36 k-points, spin-polarised) to 47 s (384 k-points) on 4 vCPUs, summing to 2.3 min.", "r²SCAN relaxation, 2 runs (8 atoms): 13 s (160 k-points, 5 steps) and 14 s (384 k-points, 6 steps) on 16 vCPUs (AMD EPYC).", "r²SCAN single point with band energies (8 atoms, 196 k-points, bands at 186 k-points): 9 s on 16 vCPUs (AMD EPYC).", "Together these used 20 vCPU-minutes."]}}